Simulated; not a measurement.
{"formula": "Ag2TeSe3", "space_group": "Cc", "property": "surface energy and work function", "of": {"face": "(0 0 1)", "terminations": ["half a plane of Se, with Ag2Te at 1.44 Å beneath it as cut", "half a plane of Se, with Se at 0.13 Å beneath it as cut"]}, "method": {"name": "r²SCAN+rVV10 on a slab", "program": "dft", "known_error": "In our r²SCAN tests, work functions were 0.2 eV too low on average and up to 0.7 (37 faces of 16 crystals), and five elements' mean surface energies within 21% of measurement; compounds' are untested."}, "notes": ["The surface stress is rough: in our test on one face of a metal, it went from 0.8 to 1.9 N/m with the mesh and the thickness.", "The cut leaves half of one plane on each side, and a face that ends in a whole plane can have very different values.", "The cut breaks 14.4 Ag–Se (2.70 to 2.95 Å) and 7.2 Te–Se (2.68 to 3.06 Å) bonds per nm², for the two new faces together.", "The slab's two sides differ, so its energy and stress are their means, and any pair of numbers is in the order of the terminations.", "The slab is bare and stoichiometric. A learned potential (PET-OMat) chose its cut and starting positions, from which r²SCAN+rVV10 relaxed it, with its middle held. A reconstruction may have been missed, and no other thickness was tried.", "The values leave out spin–orbit coupling.", "The remaining notes are on the crystal's structure and ground state.", "r²SCAN+rVV10 puts Cu's and Ag's filled d levels too high, so such a compound's gap is typically 0.6 to 1.1 eV too narrow, and can close."], "caution": "The crystal's structure or ground state is in some doubt; see the notes after the results.", "structure": {"cell": {"a": 6.919, "b": 12.022, "c": 7.983, "beta": 124.62}, "sites": [["Ag", "4a", 0, 0.003, 0], ["Ag", "4a", -0.0092, 0.3349, 0.5084], ["Te", "4a", 0.0079, 0.33, 0.014], ["Se", "4a", 0.4813, 0.3443, 0.2291], ["Se", "4a", 0.4883, -0.0056, 0.2264], ["Se", "4a", 0.4897, 0.3229, 0.7483]], "relaxed_in": "r²SCAN+rVV10", "starting_structure": "a calculated one from the Alexandria database", "slab": {"atoms": 24, "thickness_A": 13.1, "surface_cell": {"a": 6.92, "b": 6.94, "gamma": 119.9}}}, "values": {"mean_surface_energy_J_per_m2": 0.59, "work_function_eV": [4.99, 5.48], "mean_tensile_surface_stress_averaged_over_directions_N_per_m": 0.5, "outer_atoms_move_out_from_slab_middle_A": [{"Se": -0.03}, {"Se": -0.26}]}, "ground_state": {"method": "r²SCAN+rVV10", "program": "dft", "energy_above_hull_meV_per_atom": 4, "magnetic_order": "none"}, "notes_on_the_results": {"notes": ["Another cut of this face gives 0.49 J/m², as the mean of its two sides.", "The remaining notes are on the crystal's structure and ground state.", "The crystal's relaxation moved far from the starting structure."]}, "run_times": {"this_property": ["The learned potential PET-OMat, first guess at the structure, which DFT may not use (12 atoms): 11 s on 4 vCPUs (AMD EPYC).", "The learned potential PET-OMat, screening and relaxations of candidate slabs, 4 runs (at most 112 atoms): from 78 s (1 face) to 8.1 min (17 faces) on 16 vCPUs (AMD EPYC), summing to 13 min.", "r²SCAN+rVV10 relaxation in a fixed cell, 5 runs (cell with vacuum): from 2.8 min (24 atoms, 36 k-points, 6 steps) to 9.0 min (48 atoms, 15 k-points, 11 steps) on 16 vCPUs (Intel Xeon), summing to 25 min.", "r²SCAN+rVV10 single point, 8 runs: from 28 s (12 atoms, 640 k-points) to 3.6 min (48 atoms, 35 k-points, cell with vacuum) on 16 vCPUs, summing to 15 min.", "Together these used 14 vCPU-hours.", "These runs were for 5 cuts of its faces together."]}}